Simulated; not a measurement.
{"material": "amorphous SiO₂/largely crystalline HfO₂ with an oxide layer of 75% Ba and 25% Ca", "family": "dipole layers between amorphous silica and largely crystalline hafnia", "design": {"dopant": "Ca", "codopant": "Ba", "share": 75}, "added_cations_1e14_per_cm2": {"Ba": 5.44, "Ca": 1.81}, "method": "Learned potentials made this structure. NEP89 quenched the two films, and PET-MAD relaxed them, and then, with every mass set to 25 u, melted the middle of the stack at 5000 K, held it at 3200 K for 4.5 ps, cooled it to 1400 K in 9 ps and then to 100 K, and relaxed it. r²SCAN at 500 eV (PAW, Γ point, dipole correction) then relaxed it for up to 12 steps, towards 0.12 eV/Å. Atoms tagged 0 stayed where the potentials put them, and those tagged 2 moved as one body. The undoped stacks' and crystalline oxides' values were calculated beforehand in the DFT code, with the same PAW files. A threshold shift is the vacuum step of a blank, which is the same stack with a layer of HfO₂, less this stack's.", "check_against_measurements": "This method missed its check: for six elements, differences between mean shifts were 0.32 V off, where 0.25 was allowed and predicting no change gives 0.44. That supports a large change's direction, and not its size. The other quantities are unchecked. No measured shift was compared for Ba. No measured shift was compared for Ca.", "limits": "There is no silicon channel, gate metal or fixed charge, and the layer was put at the interface by hand. The potentials have no explicit long-range electrostatics. PET-MAD's energies favour large dipoles more than r²SCAN's do, so it probably exaggerates differences between layers. The slab's free faces can set its gap. The melt's height is fixed by an assumed volume for each oxide, which the added thickness mostly repeats.", "note": "This is one small glass. Its step scatters from glass to glass by 0.6 to 1.2 V, depending on the layer, so only the mean of many is a prediction. A state's shares are as the DFT code divides it among the atoms, and another division would give other shares.", "zero_of_the_shifts": "The blank only adds HfO₂ to HfO₂, which should shift nothing, yet its vacuum step lies 0.26 ± 0.05 V from that of the stack with no layer, for an unknown cause. So the zero of these shifts is unsure by about that much, and those from the blank were mostly more negative than the measured ones.", "threshold_shift_of_all_cells_V": {"mean": -1.33, "standard_error": 0.085, "cells": 128, "mean_from_the_stack_with_no_layer": -1.065}, "r2SCAN": {"vacuum_step_hafnia_less_silica_eV": -1.345, "slab_gap_eV": 3.975, "highest_filled_state_shares": {"O": 0.89, "Si": 0.0, "Hf": 0.0, "Ba": 0.1, "Ca": 0.0}, "lowest_empty_state_shares": {"O": 0.39, "Si": 0.0, "Hf": 0.61, "Ba": 0.0, "Ca": 0.0}, "threshold_shift_V": -0.243, "largest_force_left_eV_per_angstrom": 0.208, "dopants": {"Ba": {"effective_coordination_number": 5.35, "oxygen_bond_angstrom": 2.672, "share_of_its_oxygens_on_Si": 0.59, "share_of_its_oxygens_on_Hf": 0.52}, "Ca": {"effective_coordination_number": 4.78, "oxygen_bond_angstrom": 2.317, "share_of_its_oxygens_on_Si": 0.45, "share_of_its_oxygens_on_Hf": 0.64}}, "Si_O_Si_bridges": 42, "oxygens_on_one_Si": 12, "O_O_bonds": 0}, "structure_from_the_learned_potentials": {"cell_angstrom": [10.5, 10.5, 29.0], "elements": "O Si O O Si O O O O O O O Si Si O O Si Si O O Si O O O O O O Si Si O Si Si O Si Si Si O Si O O O Si Si O O O O O Si Si O O Si Si O O O O O O Si O O O O Si O O O O Si O O O O Hf O O Hf O O O O O O O Hf O O O O O O Hf O O O O Hf O O O Hf Hf O O Hf Hf O O O O O O O O Hf O Hf O Hf Hf O Hf O Hf O Hf O Hf Hf O Hf O O Hf O Hf Hf O O Hf O Hf O O O Ba Ba Ba Ba Ba O O O O O Ba Ca Ca", "tags": "1110101000100111000001001001111110110001010111110001001000010100101100101222221122111122212121221122121111222111111212221222212121112121222112111111111111111111", "positions_angstrom": [[0.622, 4.075, 9.259], [6.169, 6.993, 15.24], [2.28, 4.161, 13.101], [10.174, 3.996, 5.082], [5.433, 1.772, 11.648], [6.128, 1.006, 5.56], [5.642, 1.877, 10.032], [4.032, 7.667, 8.184], [0.287, 7.834, 7.398], [8.171, 8.088, 7.748], [5.391, 0.287, 12.198], [9.475, 1.37, 5.474], [5.433, 10.312, 6.455], [2.254, 3.767, 8.983], [10.013, 8.634, 9.719], [1.479, 10.259, 10.663], [9.619, 8.668, 8.148], [2.504, 10.096, 6.716], [2.319, 4.42, 5.461], [2.261, 8.677, 5.914], [0.765, 8.012, 5.854], [5.194, 5.88, 11.121], [1.303, 0.606, 6.343], [10.314, 9.224, 5.243], [6.981, 7.134, 9.778], [5.412, 8.695, 6.137], [7.575, 3.194, 5.384], [2.705, 3.323, 11.836], [4.721, 9.364, 11.798], [2.867, 4.204, 10.452], [6.398, 6.92, 11.296], [8.983, 2.031, 10.37], [10.352, 1.456, 9.79], [4.936, 7.294, 6.88], [8.007, 2.112, 13.37], [1.384, 1.314, 10.173], [6.409, 2.52, 7.687], [6.594, 1.3, 8.748], [6.242, 6.45, 7.327], [2.306, 2.083, 9.058], [8.523, 5.543, 8.306], [0.848, 8.724, 10.664], [10.264, 0.127, 6.127], [7.937, 1.02, 9.581], [1.678, 2.07, 11.597], [5.972, 8.342, 11.923], [7.594, 6.173, 12.069], [9.014, 1.817, 12.048], [9.132, 2.937, 5.791], [0.816, 5.0, 5.715], [6.099, 10.469, 7.938], [2.11, 7.863, 10.022], [6.217, 2.586, 6.061], [9.75, 4.507, 8.18], [6.934, 8.4, 14.732], [9.269, 3.171, 7.395], [0.504, 5.069, 7.313], [4.152, 6.164, 6.003], [0.719, 6.55, 5.15], [4.289, 9.356, 10.223], [3.755, 4.588, 6.234], [9.001, 2.777, 17.937], [2.544, 9.824, 8.308], [3.454, 4.271, 7.797], [4.943, 6.551, 14.348], [7.463, 6.754, 8.319], [4.168, 2.64, 12.083], [8.661, 3.542, 9.987], [3.888, 0.28, 6.314], [4.923, 3.544, 5.735], [3.267, 8.663, 9.186], [9.679, 10.195, 7.59], [0.976, 6.057, 18.562], [2.727, 2.418, 21.898], [0.001, 2.409, 22.092], [4.131, 7.659, 22.388], [2.759, 0.661, 23.849], [8.011, 0.661, 23.849], [0.075, 4.242, 18.368], [6.837, 0.973, 19.386], [10.495, 5.906, 22.097], [8.005, 4.16, 23.863], [9.292, 4.191, 20.231], [6.109, 6.232, 19.155], [4.284, 2.398, 18.261], [1.538, 2.876, 17.922], [9.378, 4.156, 22.388], [2.755, 4.158, 23.858], [0.32, 0.654, 23.907], [0.998, 8.906, 18.702], [2.719, 5.904, 21.9], [7.485, 5.996, 15.427], [7.968, 5.904, 21.902], [5.268, 4.266, 18.523], [7.978, 2.42, 21.902], [0.002, 9.404, 22.089], [8.461, 9.506, 17.751], [3.518, 7.629, 20.149], [1.469, 2.409, 23.48], [8.008, 7.657, 23.853], [8.785, 7.665, 20.058], [5.567, 7.664, 23.918], [4.85, 7.638, 18.473], [8.251, 4.293, 16.226], [8.753, 5.574, 18.0], [1.415, 4.056, 20.087], [4.131, 4.16, 22.387], [6.72, 2.412, 23.485], [5.248, 9.408, 22.096], [6.416, 3.913, 16.971], [9.18, 0.644, 20.253], [7.971, 0.762, 14.258], [6.038, 9.073, 19.267], [3.957, 4.176, 20.248], [9.644, 9.213, 15.366], [0.317, 7.657, 23.912], [5.178, 0.496, 18.442], [5.571, 0.66, 23.91], [9.383, 7.655, 22.385], [5.564, 4.16, 23.916], [7.942, 9.572, 19.679], [4.137, 0.662, 22.384], [2.756, 7.657, 23.855], [6.715, 5.909, 23.488], [5.252, 2.413, 22.095], [8.179, 2.409, 19.738], [5.244, 5.912, 22.101], [2.443, 9.577, 19.764], [2.726, 9.407, 21.899], [2.524, 5.724, 19.778], [7.913, 5.76, 19.788], [3.795, 5.737, 18.154], [1.468, 9.404, 23.48], [3.991, 0.644, 20.233], [7.978, 9.407, 21.9], [2.626, 2.444, 19.68], [0.314, 4.156, 23.914], [9.388, 0.656, 22.382], [6.718, 9.409, 23.482], [1.492, 0.83, 19.71], [3.725, 9.486, 18.091], [1.464, 5.904, 23.484], [2.013, 0.909, 15.299], [7.782, 9.857, 15.75], [6.023, 0.176, 16.632], [6.777, 3.893, 19.795], [8.347, 3.327, 14.369], [2.455, 3.377, 15.598], [0.533, 0.169, 13.479], [3.97, 9.728, 15.265], [0.306, 0.597, 17.398], [3.195, 6.497, 12.483], [6.653, 2.518, 12.461], [10.322, 4.466, 16.296], [5.552, 7.55, 16.658], [3.523, 9.093, 12.799], [0.518, 8.264, 12.146], [9.227, 7.049, 13.661], [9.996, 7.611, 17.804], [6.843, 4.327, 10.947]]}, "structure_after_r2SCAN": {"cell_angstrom": [10.5, 10.5, 29.0], "elements": "O Si O O Si O O O O O O O Si Si O O Si Si O O Si O O O O O O Si Si O Si Si O Si Si Si O Si O O O Si Si O O O O O Si Si O O Si Si O O O O O O Si O O O O Si O O O O Si O O O O Hf O O Hf O O O O O O O Hf O O O O O O Hf O O O O Hf O O O Hf Hf O O Hf Hf O O O O O O O O Hf O Hf O Hf Hf O Hf O Hf O Hf O Hf Hf O Hf O O Hf O Hf Hf O O Hf O Hf O O O Ba Ba Ba Ba Ba O O O O O Ba Ca Ca", "tags": "1110101000100111000001001001111110110001010111110001001000010100101100101222221122111122212121221122121111222111111212221222212121112121222112111111111111111111", "positions_angstrom": [[0.734, 4.074, 9.244], [6.41, 6.972, 14.991], [2.406, 4.134, 13.054], [10.174, 3.996, 5.082], [5.49, 1.646, 11.648], [6.128, 1.006, 5.56], [5.626, 1.685, 10.043], [4.032, 7.667, 8.184], [0.287, 7.834, 7.398], [8.171, 8.088, 7.748], [5.397, 0.148, 12.224], [9.475, 1.37, 5.474], [5.433, 10.312, 6.455], [2.332, 3.736, 8.975], [10.024, 8.624, 9.714], [1.486, 10.24, 10.628], [9.619, 8.668, 8.148], [2.504, 10.096, 6.716], [2.319, 4.42, 5.461], [2.261, 8.677, 5.914], [0.765, 8.012, 5.854], [5.78, 5.513, 11.352], [1.303, 0.606, 6.343], [10.314, 9.224, 5.243], [6.927, 7.223, 9.736], [5.412, 8.695, 6.137], [7.575, 3.194, 5.384], [2.807, 3.246, 11.807], [4.686, 9.274, 11.738], [3.012, 4.135, 10.438], [6.66, 6.864, 11.296], [9.094, 2.074, 10.212], [10.443, 1.459, 9.64], [4.936, 7.294, 6.88], [8.2, 1.982, 13.24], [1.449, 1.288, 10.1], [6.409, 2.52, 7.687], [6.594, 1.3, 8.748], [6.242, 6.45, 7.327], [2.404, 2.052, 9.018], [8.523, 5.543, 8.306], [0.873, 8.694, 10.625], [10.264, 0.127, 6.127], [7.999, 1.11, 9.485], [1.734, 2.042, 11.536], [5.801, 8.115, 11.875], [8.061, 6.539, 12.018], [9.132, 1.822, 11.883], [9.132, 2.937, 5.791], [0.816, 5.0, 5.715], [6.099, 10.469, 7.938], [2.128, 7.834, 9.977], [6.217, 2.586, 6.061], [9.75, 4.507, 8.18], [7.133, 8.374, 14.448], [9.269, 3.171, 7.395], [0.504, 5.069, 7.313], [4.152, 6.164, 6.003], [0.719, 6.55, 5.15], [4.299, 9.379, 10.169], [3.755, 4.588, 6.234], [9.21, 2.831, 17.597], [2.544, 9.824, 8.308], [3.454, 4.271, 7.797], [5.097, 6.516, 14.239], [7.463, 6.754, 8.319], [4.225, 2.502, 12.146], [8.837, 3.63, 9.95], [3.888, 0.28, 6.314], [4.923, 3.544, 5.735], [3.269, 8.668, 9.163], [9.679, 10.195, 7.59], [1.205, 6.103, 18.218], [2.939, 2.455, 21.575], [0.214, 2.446, 21.77], [4.343, 7.696, 22.065], [2.972, 0.698, 23.526], [8.223, 0.698, 23.526], [0.319, 4.299, 17.993], [7.073, 1.021, 19.059], [10.707, 5.943, 21.774], [8.217, 4.197, 23.541], [9.532, 4.228, 19.895], [6.326, 6.256, 18.923], [4.51, 2.432, 17.939], [1.778, 2.933, 17.549], [9.59, 4.193, 22.065], [2.967, 4.195, 23.536], [0.533, 0.692, 23.585], [1.242, 8.936, 18.397], [2.931, 5.941, 21.578], [7.68, 5.935, 15.116], [8.181, 5.941, 21.58], [5.501, 4.322, 18.257], [8.19, 2.457, 21.58], [0.214, 9.441, 21.766], [8.683, 9.53, 17.502], [3.736, 7.663, 19.85], [1.681, 2.446, 23.158], [8.22, 7.694, 23.531], [9.018, 7.701, 19.762], [5.779, 7.701, 23.595], [5.104, 7.672, 18.212], [8.441, 4.277, 15.98], [8.941, 5.618, 17.678], [1.636, 4.093, 19.727], [4.343, 4.197, 22.065], [6.932, 2.449, 23.162], [5.46, 9.446, 21.773], [6.578, 3.897, 16.676], [9.413, 0.692, 19.933], [8.425, 0.722, 14.199], [6.262, 9.124, 19.004], [4.167, 4.212, 19.929], [9.882, 8.967, 15.255], [0.529, 7.694, 23.59], [5.415, 0.525, 18.13], [5.783, 0.697, 23.588], [9.595, 7.692, 22.062], [5.776, 4.197, 23.594], [8.158, 9.615, 19.408], [4.349, 0.699, 22.061], [2.968, 7.694, 23.532], [6.927, 5.946, 23.165], [5.464, 2.45, 21.772], [8.414, 2.449, 19.424], [5.457, 5.949, 21.779], [2.682, 9.612, 19.443], [2.938, 9.444, 21.577], [2.74, 5.77, 19.449], [8.155, 5.799, 19.481], [4.029, 5.79, 17.849], [1.68, 9.442, 23.157], [4.216, 0.686, 19.909], [8.19, 9.444, 21.578], [2.85, 2.484, 19.34], [0.526, 4.193, 23.591], [9.6, 0.693, 22.06], [6.93, 9.446, 23.159], [1.73, 0.873, 19.361], [3.976, 9.491, 17.792], [1.676, 5.941, 23.162], [2.343, 0.809, 15.153], [8.018, 9.734, 15.543], [6.265, 0.152, 16.336], [7.016, 3.926, 19.495], [8.469, 3.366, 14.027], [3.137, 3.175, 15.392], [0.797, 0.068, 13.361], [4.219, 9.541, 15.049], [0.517, 0.64, 17.106], [3.528, 6.334, 12.243], [6.743, 2.272, 12.497], [10.468, 4.574, 15.944], [5.92, 7.56, 16.451], [3.439, 8.98, 12.678], [0.592, 8.249, 12.114], [9.816, 6.809, 13.743], [10.218, 7.675, 17.486], [7.617, 4.377, 11.726]]}, "run_times": ["melt and quench of 2 cells with the learned potential PET-MAD, 64 runs (160 atoms): 2,040 to 4,809 s each on 4 vCPUs (AMD EPYC, Intel Xeon).", "r²SCAN relaxation, 128 runs (160 atoms): 93 to 1,182 s each on 16 vCPUs (AMD EPYC, Intel Xeon).", "HSE06 single point, 4 runs (160 atoms): 399 to 710 s each on 16 vCPUs (AMD EPYC, Intel Xeon)."]}